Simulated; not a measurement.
{"material": "CuAl₂ with Pb on 2 of 16 Al sites", "family": "alloyed compounds of solder joints and wire bonds", "design": {"compound": "CuAl2", "pad_additive": "none", "pad_percent": 40, "solder_additive": "Pb", "solder_percent": 10}, "formula": "Cu4Al7Pb", "started_from": "a measured structure of the plain compound (Meetsma et al., Journal of Solid State Chemistry, 1989; Crystallography Open Database 9012196)", "space_group_of_that_start": "I4/mcm", "method": "r²SCAN, at 0 K, with the cell and atoms relaxed and without spin–orbit coupling", "check_against_measurements": {"summary": "For plain compounds the change of volume passed its check against diffraction, where differences between two missed by 1.6 percentage points (root mean square, 106 crystals), or 2.1 for those of Fe and Co (19). So did an additive's effect on it in alloys without Fe or Co, missing by 0.8 in 10 series. The heat was compared with calorimetry on 52 crystals, and on 11 additions, whose effects it missed by 3.7 kJ for each mole of atoms, against a bar of 2.5, and the energy above rivals is unchecked.", "properties": {"change of volume": {"bar": "missed, with an error in an additive's effect of 1.01 percentage points in alloys with Fe or Co, the only ones that missed, against a bar of 1 and 1.7 for predicting no change", "least_change_taken_as_resolved": "2.2 percentage points"}, "heat of reaction": {"bar": "missed, with an error in a change of 11 kJ for each mole of atoms, against a bar of 8 and 27 for predicting no change", "least_change_taken_as_resolved": "11.1 kJ/mol of atoms"}}}, "warnings": "The compound is in the lowest of the ordered structures that were tried, which isn't always the one that is known, and it may form only when hot or under pressure. Most measured compounds of Cu, Ni, Fe and Co give out more heat than is calculated, so a positive heat needn't mean that one doesn't form. The rivals are the elements and a list of binary compounds, calculated in the same way, with no solid solutions or ternary compounds. Phonons aren't tested.", "volume_change_on_forming_from_the_solid_elements_percent": -1.04, "heat_of_formation_kJ_per_mole_of_atoms": -5.16, "energy_above_its_rivals_kJ_per_mole_of_atoms": 10.36, "rivals_lowest_mixture_by_shares_of_the_atoms": {"Al": 0.083, "Pb": 0.083, "Cu2Al3": 0.833}, "largest_move_of_an_atom_on_relaxing_angstrom": 0.4, "largest_strain_of_the_cells_shape_percent": 1.7, "passes_the_test_of_stability": false, "test_of_stability": "On relaxing, no atom moves by over 0.6 Å and the cell's shape strains by at most 12%. The crystal also lies at most 5 kJ for each mole of atoms above its rivals, or, if the compound without additives already lies above its own rivals, at most 5 kJ more than that.", "volume_cubic_angstrom_per_atom": 15.529, "density_g_per_cm3": 5.794, "structure_before_relaxing": {"cell_angstrom": [[6.5783, -4.3448, 0.0], [6.5783, 4.3448, 0.0], [-5.7393, 0.0, 6.5245]], "symbols": ["Cu", "Cu", "Al", "Al", "Al", "Al", "Cu", "Cu", "Al", "Al", "Al", "Al", "Cu", "Cu", "Al", "Al", "Al", "Al", "Cu", "Cu", "Al", "Al", "Pb", "Pb"], "fractional_positions": [[-0.0, 0.5, 0.75], [0.25, 0.75, 0.0], [0.2831, 0.9669, 0.375], [0.2169, 0.5331, 0.125], [0.125, 0.125, 0.7169], [0.375, 0.375, 0.7831], [0.25, 0.75, 0.5], [0.5, -0.0, 0.75], [0.5331, 0.2169, 0.125], [0.4669, 0.7831, 0.875], [0.375, 0.375, 0.4669], [0.625, 0.625, 0.5331], [0.5, 0.0, 0.25], [0.75, 0.25, 0.5], [0.7831, 0.4669, 0.875], [0.7169, 0.0331, 0.625], [0.625, 0.625, 0.2169], [0.875, 0.875, 0.2831], [0.75, 0.25, 0.0], [0.0, 0.5, 0.25], [0.0331, 0.7169, 0.625], [0.9669, 0.2831, 0.375], [0.875, 0.875, 0.9669], [0.125, 0.125, 0.0331]]}, "structure_after_relaxing": {"cell_angstrom": [[6.5514, -4.3792, 0.0828], [6.5514, 4.3792, 0.0828], [-5.6337, -0.0, 6.4239]], "symbols": ["Cu", "Cu", "Al", "Al", "Al", "Al", "Cu", "Cu", "Al", "Al", "Al", "Al", "Cu", "Cu", "Al", "Al", "Al", "Al", "Cu", "Cu", "Al", "Al", "Pb", "Pb"], "fractional_positions": [[0.00522, 0.49432, 0.75118], [0.26242, 0.73758, -0.0], [0.29749, 0.96826, 0.38403], [0.23284, 0.54318, 0.13968], [0.12811, 0.12811, 0.67283], [0.37791, 0.37791, 0.78623], [0.2502, 0.7498, 0.5], [0.49432, 0.00522, 0.75118], [0.54318, 0.23284, 0.13968], [0.45682, 0.76716, 0.86032], [0.3791, 0.3791, 0.46849], [0.6209, 0.6209, 0.53151], [0.50568, -0.00522, 0.24882], [0.7498, 0.2502, 0.5], [0.76716, 0.45682, 0.86032], [0.70251, 0.03174, 0.61597], [0.62209, 0.62209, 0.21377], [0.87189, 0.87189, 0.32717], [0.73758, 0.26242, -0.0], [-0.00522, 0.50568, 0.24882], [0.03174, 0.70251, 0.61597], [0.96826, 0.29749, 0.38403], [0.87149, 0.87149, 0.99601], [0.12851, 0.12851, 0.00399]]}, "additives_sites": "One ordered arrangement, the lowest that the learned potential PET-MAD found on relaxing candidates. It also gave the starting volume.", "unused_percentage": "Where the design's additive is \"none\", nothing is added, and the percentage beside it has no effect.", "run_times": ["search of arrangements with the learned potential PET-MAD (24 atoms): 47 s on 16 vCPUs (AMD EPYC).", "r²SCAN relaxation of the cell, 2 runs (24 atoms): 333 to 805 s each on 16 vCPUs (Intel Xeon).", "r²SCAN bands in the DFT code (24 atoms): 80 s on 16 vCPUs (Intel Xeon)."]}